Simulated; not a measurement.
{"formula": "RbIn2UBr6", "space_group": "R3", "property": "orbital make-up of the electronic states", "method": {"name": "r²SCAN+U (U = 1 eV on uranium), with Löwdin's projections of the states", "program": "dft", "known_error": "We haven't tested it with a U on an f shell, and without a U another choice of orbitals often changes a share by 10 to 60% of itself, and typically moves a centre by 0.1 eV, or by 0.3 for an early metal's d and 0.7 for a metal's p."}, "notes": ["The DFT code projects the states on free atoms' orbitals, made orthogonal by Löwdin's method, and our own script averages over energy, so counts and shares are approximate.", "A shell's centre is the mean energy of the middle 80% of its filled states, over all its element's atoms, and its marks are the means around their 10% and 90% points. Its count includes its share of the bonds, so a formally empty shell has one too.", "Energies are from the valence-band top, and states are counted down to −12 eV, or −17 for Rb 4p, In 5s, In 5p, U 6d and Br 4p. A shell may have gaps between its marks, so its centre is a mean and needn't be a level. Weight in a distant band can pull a mark far out, and the centre too.", "The U lowers the filled states of the shell that it acts on and raises the empty ones, so these figures depend on its size.", "In reality the 5f states of U are much changed by spin–orbit coupling and by correlation, which are left out, so their figures are only a rough guide.", "The shares of the highest filled and the lowest empty state are means over any states that are degenerate with them. Those within 0.3 eV can differ, since a flatter band nearby can outweigh that state.", "The rest of the states lies in shells that aren't named, such as most elements' outer s, or in no orbital, as between the atoms. Most metals' empty p shells aren't projected on, so their neighbours' counts and shares take in part of that weight.", "The d shell of U is wide enough to take in part of the neighbours' states, so its weight in the filled states can be too high.", "These states are calculated without spin–orbit coupling, which would split Br 4p, In 5p and Rb 4p.", "The remaining notes are on the crystal's structure and ground state.", "The ground state's moments on uranium are the spins alone, without the orbital moments that spin–orbit coupling brings. The real moments on uranium, and their order, may be quite different, or they may vanish.", "In our tests on UO₂, CeO₂ and CeF₃, the gap in r²SCAN+U was about 1 to 3 eV too narrow (against the measured gaps in Chen and Kaltsoyannis, J. Phys. Chem. C 126, 11426, 2022; Lukens et al., Chemical Science, 2023; and Itoh et al., Journal of Luminescence, 2009).", "With spin–orbit coupling a gap in r²SCAN+U is usually too narrow, so it needn't be nearer the real one than the gap without.", "r²SCAN+U can choose the wrong magnetic order, or give one to a crystal that really has none."], "caution": "The crystal's structure or ground state is in some doubt; see the notes after the results.", "structure": {"cell": {"a": 8.321, "c": 20.611}, "sites": [["Rb", "3a", 0, 0, 0], ["In", "3a", 0, 0, 0.2093], ["In", "3a", 0, 0, 0.7209], ["U", "3a", 0, 0, 0.5149], ["Br", "9b", 0.0606, 0.718, 0.1095], ["Br", "9b", 0.0699, 0.3915, 0.2747]], "relaxed_in": "r²SCAN+U (U = 1 eV on uranium)", "starting_structure": "a calculated one from the Alexandria database"}, "values": {"filled_shells": {"Rb 4p": {"electrons_per_atom": 6.0, "centre_eV": -11.38, "lower_mark_eV": -11.4, "upper_mark_eV": -11.3}, "In 5s": {"electrons_per_atom": 1.9, "centre_eV": -3.41, "lower_mark_eV": -5.4, "upper_mark_eV": -1.4}, "In 5p": {"electrons_per_atom": 0.8, "centre_eV": null, "lower_mark_eV": null, "upper_mark_eV": -2.6}, "U 6d": {"electrons_per_atom": 1.7, "centre_eV": null, "lower_mark_eV": null, "upper_mark_eV": -2.8}, "U 5f": {"electrons_per_atom": 3.2, "centre_eV": -0.1, "lower_mark_eV": -1.7, "upper_mark_eV": 0.0}, "Br 4p": {"electrons_per_atom": 5.4, "centre_eV": -3.33, "lower_mark_eV": -4.4, "upper_mark_eV": -2.5}}, "shares_within_0.3_eV_of_the_valence_band_top_percent": {"U 5f": 95, "Br 4p": 4, "In 5p": 1}, "shares_within_0.3_eV_of_the_conduction_band_bottom_percent": {"U 5f": 43, "In 5p": 34, "U 6d": 11, "Br 4p": 5, "the rest": 7}, "shares_of_the_highest_filled_state_percent": {"U 5f": 88, "Br 4p": 9, "In 5s": 2}, "shares_of_the_lowest_empty_state_percent": {"In 5p": 59, "U 6d": 15, "U 5f": 10, "Br 4p": 4, "the rest": 12}, "other_spins_edge_below_the_valence_band_top_eV": 1.17, "other_spins_edge_above_the_conduction_band_bottom_eV": 0.09, "top_and_bottom_have_opposite_spins": false}, "ground_state": {"method": "r²SCAN+U", "program": "dft", "energy_above_hull_meV_per_atom": 44, "magnetic_order": "ferromagnetic", "kind_of_order_is_decided_in_this_method": false}, "notes_on_the_results": {"notes": ["Part of In 5p lies far down, among the s bands, which pull its lower mark down to −15.4 eV, and can pull its centre too, which comes out at −4.92 eV, so neither is given as a value.", "Part of U 6d lies far down, among the s bands, which pull its lower mark down to −15.6 eV, and can pull its centre too, which comes out at −5.36 eV, so neither is given as a value.", "The highest energy at which Rb 4p holds most of the states is −11.34 eV, and the next band begins 5.75 eV above that.", "The remaining notes are on the crystal's structure and ground state.", "The magnetic order is undecided, since the lowest states are too close to rank with confidence. The spins lie 8.3 Å or more apart and hardly couple, so they would be paramagnetic at all but the lowest temperatures.", "The electrons with a U may settle in several states, and this is the lowest that a search found in this cell."]}, "run_times": {"this_property": ["r²SCAN+U single point with density of states (10 atoms, 4×4×4 k-mesh, 8×8×8 k-mesh for the density of states, spin-polarised): 2.6 min on 16 vCPUs (Intel Xeon)."]}}